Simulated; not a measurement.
{"formula": "Ce7Ni3", "space_group": "P6_3mc", "property": "formation and cohesive energy", "units": {"formation energy": "eV per atom", "cohesive energy": "eV per atom"}, "notes": ["The measured volume is a single paper's, mostly at room temperature, and other papers' can differ from it by 1 or 2%.", "These energies are for 0 K, without zero-point motion, and without spin–orbit coupling unless their method names it.", "The starting structure is a measured one from the Crystallography Open Database, with 20 atoms in the primitive cell.", "Each ground state has the lowest of a few collinear magnetic orders, which needn't be the real crystal's.", "A method without structure_from relaxed the crystal itself. Its time sums all of its runs on this crystal, with any search of magnetic orders. A method with structure_from starts from that ground state, whose runs its time leaves out, and so does one with relaxed_again_from, which then relaxes the crystal by its own method. Runs on elements and free atoms, which many crystals share, are mostly left out too. Machines differ, so like runs' times can differ severalfold. K-points are counted before symmetry."], "caution": "Some of these results are doubtful; see the notes after them.", "calculated": {"the local density approximation": [{"method": "LDA", "program": "our DFT code", "notes": ["Its PAW files were made for PBE, and in tests two programs' LDA formation energies typically differed by 0.01 eV per atom, and by 0.02 in oxides."], "caution": "Some of these results are doubtful; see the notes after them.", "values": {"formation energy": -0.096}, "volume_above_measured_percent": -21.8, "magnetic_order": "none", "vCPU_hours": 11, "longest_run": "Our DFT code, LDA single point (20 atoms, 36 k-points, spin-polarised): 8.3 min on 4 vCPUs (Intel Xeon)"}], "GGAs": [{"method": "AM05", "program": "VASP 6.6.1", "values": {"formation energy": -0.103}, "volume_above_measured_percent": -18.4, "magnetic_order": "none"}, {"method": "BLYP", "program": "our DFT code", "values": {"formation energy": -0.278}, "volume_above_measured_percent": -2.3, "magnetic_order": "ferromagnetic, undecided", "vCPU_hours": 482, "longest_run": "Our DFT code, BLYP single point (20 atoms, 96 k-points, spin-polarised, light settings): 31 min on 32 vCPUs (Intel Xeon)"}, {"method": "PBE", "program": "our DFT code", "values": {"formation energy": -0.167}, "volume_above_measured_percent": -12.1, "magnetic_order": "none", "vCPU_hours": 27, "longest_run": "Our DFT code, PBE single point (20 atoms, 96 k-points, spin-polarised, light settings): 15 min on 32 vCPUs (Intel Xeon)"}, {"method": "PBEsol", "program": "our DFT code", "caution": "Some of these results are doubtful; see the notes after them.", "values": {"formation energy": -0.11}, "volume_above_measured_percent": -18.7, "magnetic_order": "none", "vCPU_hours": 13, "longest_run": "Our DFT code, PBEsol single point (20 atoms, 96 k-points, spin-polarised, light settings): 8.4 min on 4 vCPUs (AMD EPYC)"}, {"method": "revPBE", "program": "our DFT code", "values": {"formation energy": -0.182}, "volume_above_measured_percent": -9.5, "magnetic_order": "ferromagnetic, undecided", "vCPU_hours": 244, "longest_run": "Our DFT code, revPBE single point, with its SCF unconverged (20 atoms, 200 k-points, spin-polarised): 37 min on 16 vCPUs (Intel Xeon)"}, {"method": "RPBE", "program": "our DFT code", "values": {"formation energy": -0.188}, "volume_above_measured_percent": -7.4, "magnetic_order": "ferromagnetic, undecided", "vCPU_hours": 402, "longest_run": "Our DFT code, RPBE single point (20 atoms, 96 k-points, spin-polarised, light settings): 57 min on 32 vCPUs (Intel Xeon)"}], "GGAs with dispersion forces": [{"method": "PBE+D3", "program": "our DFT code", "caution": "Some of these results are doubtful; see the notes after them.", "values": {"formation energy": -0.114}, "volume_above_measured_percent": -17.5, "magnetic_order": "none", "vCPU_hours": 13, "longest_run": "Our DFT code, PBE+D3 single point (20 atoms, 96 k-points, spin-polarised, light settings): 12 min on 4 vCPUs (AMD EPYC)"}, {"method": "rev-vdW-DF2", "program": "VASP 6.6.1", "values": {"formation energy": -0.158}, "volume_above_measured_percent": -15.2, "magnetic_order": "none, undecided"}, {"method": "revPBE+D3", "program": "our DFT code", "caution": "Some of these results are doubtful; see the notes after them.", "values": {"formation energy": -0.08}, "volume_above_measured_percent": -19.2, "magnetic_order": "none", "vCPU_hours": 17, "longest_run": "Our DFT code, revPBE+D3 single point (20 atoms, 96 k-points, spin-polarised, light settings): 13 min on 16 vCPUs (Intel Xeon)"}, {"method": "rVV10", "program": "VASP 6.6.1", "values": {"formation energy": -0.187}, "volume_above_measured_percent": -8.5, "magnetic_order": "ferromagnetic, undecided"}, {"method": "vdW-DF-cx", "program": "VASP 6.6.1", "caution": "Some of these results are doubtful; see the notes after them.", "values": {"formation energy": -0.122}, "volume_above_measured_percent": -17.6, "magnetic_order": "none"}, {"method": "vdW-DF3-opt2", "program": "VASP 6.6.1", "values": {"formation energy": -0.155}, "volume_above_measured_percent": -15.6, "magnetic_order": "none, undecided"}], "meta-GGAs": [{"method": "r²SCAN", "program": "our DFT code", "values": {"formation energy": -0.136, "cohesive energy": 4.31}, "volume_above_measured_percent": -8.6, "magnetic_order": "antiferromagnetic, undecided", "vCPU_hours": 904, "longest_run": "Our DFT code, r²SCAN relaxation (20 atoms, 175 k-points, spin-polarised, 11 steps): 2.0 h on 32 vCPUs (AMD EPYC)"}, {"method": "r²SCAN+D3", "program": "our DFT code", "caution": "Some of these results are doubtful; see the notes after them.", "values": {"formation energy": -0.096}, "volume_above_measured_percent": -16.8, "magnetic_order": "antiferromagnetic, undecided", "vCPU_hours": 151, "longest_run": "Our DFT code, r²SCAN+D3 single point with band energies (40 atoms, 135 k-points, bands at 66 k-points, spin-polarised): 70 min on 16 vCPUs (Intel Xeon)"}, {"method": "r²SCAN+D4", "program": "our DFT code", "values": {"formation energy": -0.116}, "volume_above_measured_percent": -9.8, "magnetic_order": "antiferromagnetic, undecided", "vCPU_hours": 1079, "longest_run": "Our DFT code, r²SCAN+D4 relaxation (20 atoms, 112 k-points, spin-polarised, 11 steps): 2.5 h on 16 vCPUs (Intel Xeon)"}, {"method": "r²SCAN+rVV10", "program": "our DFT code", "caution": "Some of these results are doubtful; see the notes after them.", "values": {"formation energy": -0.097, "cohesive energy": 4.61}, "volume_above_measured_percent": -16.5, "magnetic_order": "antiferromagnetic, undecided", "vCPU_hours": 127, "longest_run": "Our DFT code, r²SCAN+rVV10 relaxation (20 atoms, 45 k-points, spin-polarised, 7 steps): 63 min on 16 vCPUs (Intel Xeon)"}], "hybrid functionals": [{"method": "HSE06", "program": "our DFT code", "notes": ["Elemental Ni's magnetic order and energy are in doubt, since its d orbitals have several states. In our tests in HSE06, a ferromagnet of lower symmetry lay 0.05 eV per atom below the cubic one that was compared.", "Elemental Ce has several states of the f electrons in HSE06, and we haven't checked that the lowest is found. So a formation energy is less sure than usual."], "values": {"formation energy": -0.242}, "volume_above_measured_percent": 2.8, "magnetic_order": "ferromagnetic", "vCPU_hours": 1647, "longest_run": "Our DFT code, HSE06 relaxation (20 atoms, 36 k-points, spin-polarised, 8 steps): 7.6 h on 32 vCPUs (Intel Xeon)", "notes_on_the_results": {"notes": ["Its formation energy is from distorted fcc Ce (space group I4/mmm, ferromagnetic in the lowest state that our search found in HSE06) and fcc Ni (space group Fm-3m, antiferromagnetic in the lowest state that our search found in HSE06, unlike the real metal)."]}}, {"method": "HSEsol", "program": "Our DFT code and perhaps", "notes": ["Elemental Ni's magnetic order and energy are in doubt, since its d orbitals have several states. In our tests in HSE06, a ferromagnet of lower symmetry lay 0.05 eV per atom below the cubic one that was compared.", "Elemental Ce has several states of the f electrons in HSEsol, and we haven't checked that the lowest is found. So a formation energy is less sure than usual."], "values": {"formation energy": -0.235}, "volume_above_measured_percent": -2.3, "magnetic_order": "ferromagnetic", "vCPU_hours": 1667, "longest_run": "Our DFT code, HSEsol relaxation, unfinished (20 atoms, 36 k-points, spin-polarised): 10 h on 32 vCPUs (Intel Xeon)", "notes_on_the_results": {"notes": ["Its formation energy is from fcc Ce (space group Fm-3m, ferromagnetic in the lowest state that our search found in HSEsol) and ferromagnetic fcc Ni (space group Fm-3m)."]}}]}, "without_a_value": [{"methods": ["BEEF-vdW in VASP", "vdW-DF2 in VASP", "optB86b-vdW in VASP", "HSE06+D3 in our DFT code", "PBE0 in our DFT code", "B3LYP in our DFT code", "r²SCANh in our DFT code", "r²SCAN0 in our DFT code"], "why": "It gave no result. The electrons did not reach self-consistency."}, {"methods": ["optB88-vdW in VASP"], "why": "It gave no result. The electrons settled in another state when the bands were calculated."}, {"methods": ["LAK in VASP", "r²SCAN in VASP", "revTPSS in VASP", "MS2 in VASP", "OFR2 in VASP"], "why": "It gave no result. It was stopped before it finished."}, {"methods": ["PBE+U in our DFT code"], "why": "Our set-up doesn't run it: PBE+U's Hubbard U and elements' energies were fitted to oxides, and don't hold in an alloy."}, {"methods": ["SCAN in VASP"], "why": "Our set-up doesn't run it."}], "notes_on_the_results": {"notes_on_several_methods": [{"methods": ["LDA", "PBEsol", "PBE+D3", "revPBE+D3", "vdW-DF-cx", "r²SCAN+D3", "r²SCAN+rVV10"], "note": "Its relaxation moved far from the starting structure, so its bonding may differ from the real crystal's."}]}}